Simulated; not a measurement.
{"formula": "Sc5Co2PtIn2", "space_group": "P4/mbm", "property": "magnetocrystalline anisotropy and orbital moments", "method": {"name": "r²SCAN with spin–orbit coupling, in the projected form, by second variation, summed by tetrahedra, without the spins' canting", "program": "dft", "known_error": "On 20 ferromagnetic metals in our tests, given their measured structures and orders, it had the measured easy direction for 16 and the anisotropy constant within a factor of two for 10, but another order can reverse its sign. r²SCAN has no unique form for spins that can tilt. On 60 random magnets with small cells, in the DFT code but with smearing, older PAW data and coarser k-meshes, the spin–orbit part in its multicollinear form, which we trust less, differed from the projected form's by a median of 21%, and had the other sign for 6."}, "notes": ["With so heavy an element, second variation can be a third off a self-consistent result.", "The anisotropy is for 0 K, and includes the dipolar energy. We haven't tested the orbital moments against measurements.", "An element's sites are numbered as they come in the structure.", "The remaining notes are on the crystal's structure and ground state.", "r²SCAN puts the magnetic metals Cr, Fe and Co too low in energy beside many of their compounds, so one that has been made can seem unstable, most of all where that element is among its competing phases.", "r²SCAN can give a metal moments that are too large, or that the real one lacks, and can choose the wrong order."], "caution": "The crystal's structure or ground state is in some doubt; see the notes after the results.", "structure": {"cell": {"a": 10.855, "c": 3.242}, "sites": [["Sc", "2c", 0, 0.5, 0.5], ["Sc", "8j", 0.0711, 0.2008, 0.5], ["Co", "4g", 0.3672, 0.8672, 0], ["Pt", "2a", 0, 0, 0], ["In", "4g", 0.1733, 0.6733, 0]], "relaxed_in": "r²SCAN", "starting_structure": "a calculated one from the Alexandria database"}, "values": {"anisotropy_constant_MJ_per_m3": -4.17, "anisotropy_energy_meV_per_magnetic_atom": -2.5, "easy_plane_at_right_angles_to": "c", "direction_is_clear_of_the_k_point_error": true, "orbital_moments_μB": {"spins along c": {"Sc1": -0.002, "Sc2": -0.003, "Co": 0.032}, "spins along a": {"Sc1": -0.003, "Sc2": -0.003, "Co": 0.037}}}, "ground_state": {"method": "r²SCAN", "program": "dft", "energy_above_hull_meV_per_atom": 114, "magnetic_order": "ferromagnetic", "kind_of_order_is_decided_in_this_method": false}, "notes_on_the_results": {"notes": ["Spin–orbit coupling is added to the collinear state by second variation. In r²SCAN the spin moments within atomic spheres are Sc1 −0.12, Sc2 −0.08, Co 0.80 μB.", "The spins lie in the plane at right angles to c. Along c they cost 2.49 meV per magnetic atom more, so K = −4.17 MJ/m³, to within about 0.76 from the k-points and how they are summed.", "In meV per magnetic atom, the energy along a less that along c is made of −1.58 from spin–orbit coupling in second variation with smearing, −0.91 from removing the smearing and +0.00 from the dipolar fields between the atoms (without a sample's shape). Half the change in each element's spin–orbit energy is Sc +0.05, Co −0.13, Pt −1.16, In +0.00. That splits what two elements cause together equally between them, and would add up to the first part if second order were exact. The shares leave out what removing the smearing adds, so they are at best a rough guide to which element causes the anisotropy.", "Orbital moments are means over a site's atoms, projected on orthogonalised (Löwdin) atomic orbitals, in second variation, and positive where parallel to the atom's spin.", "The dipolar part is summed over the spin density of the run without spin–orbit coupling. It leaves out each atom's field on itself, taking an atom to be all the points that lie nearest to it.", "In its projected form, r²SCAN sees the spin density only along the direction that is being tested, so a tilt of the spins away from that direction has no exchange field. Symmetry lets the spins cant when they lie along some of these directions. The projected form leaves out the energy of that canting, which can exceed the whole anisotropy, and reverse its sign.", "The finest k-mesh has 2,916 points. The directions' energies are summed on it by tetrahedra, which have no smearing but converge more slowly with the k-mesh. The density, the spin and orbital moments and the elements' shares have a Gaussian smearing of 0.1 eV. The PAW data and the cutoff, of 627 eV, are the defaults of the DFT code.", "The remaining notes are on the crystal's structure and ground state.", "The magnetic order is undecided, since the lowest states are too close to rank with confidence."]}, "run_times": {"this_property": ["r²SCAN single point (20 atoms, 108 k-points, spin-polarised): 41 s on 8 vCPUs (Intel Xeon).", "NumPy and SciPy, dipolar sum over the spin density: 15 s on 8 vCPUs (Intel Xeon).", "r²SCAN single point with force-theorem magnetic anisotropy, continued from the converged state, 2 runs (20 atoms, 108 k-points, spin-polarised): 5.8 min (864-point k-mesh for the non-self-consistent bands) and 13 min (2,916-point k-mesh for the non-self-consistent bands) on 8 vCPUs (Intel Xeon).", "Together these used 2.6 vCPU-hours."]}}